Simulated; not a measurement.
{"formula": "ZnF2", "space_group": "P4_2/mnm", "property": "the optical frequencies, with the atoms that move in each", "method": {"name": "lattice dynamics at Γ, starting from the crystal as relaxed in AM05", "program": "VASP 6.6.1", "run_in": "AM05", "as_run": ["VASP calculated the vibrations at Γ from displacements in AM05, for the relaxed crystal."], "in_general": "The harmonic frequencies at the zone centre of the primitive cell are calculated in the ground state's own method and magnetic order, for a metal or an insulator. They leave out the longitudinal shift, anharmonicity and the rest of the zone, so they can't show that a crystal is stable. Against 15 or more crystals' measurements, r²SCAN's and HSE06's highest frequency was typically 2 or 3% off, more if soft. Our DFT code gives the force constants, or VASP the forces on displaced atoms, from which our own scripts take them. The scripts impose the crystal's symmetry and the acoustic sum rule, and find the modes."}, "notes": ["VASP calculated the vibrations at Γ from displacements in AM05, for the relaxed crystal."], "structure": {"cell": {"a": 4.743, "c": 3.134}, "sites": [["Zn", "2a", 0, 0, 0], ["F", "4f", 0.3042, 0.3042, 0]], "relaxed_in": "AM05", "starting_structure": "a measured one from the Crystallography Open Database"}, "values": {"lowest_optical_vibration_at_Γ_in_cm⁻¹": 72, "highest_vibration_at_Γ_without_the_longitudinal_shift_in_cm⁻¹": 495}, "notes_on_the_results": {"notes": ["Optical vibrations at Γ in cm⁻¹, each with the element that has the largest share of its kinetic energy: 72 (100% F), 116 (84% Zn), 163 (×2, 73% F), 232 (×2, 100% F), 233 (×2, 99% Zn), 241 (100% F), 286 (63% F), 319 (100% F), 346 (84% F), 362 (×2, 88% F), 495 (100% F). In a polar crystal these are the transverse frequencies.", "Each element's frequency in cm⁻¹, if one of its atoms moved in every primitive cell, all in step, with the other atoms held, as a root mean square over sites and directions: Zn 188 and F 280. That leaves out the forces between an atom and its own copies, the nearest 3.1 Å away, so an atom that moved alone could be far faster. The root mean square of all the frequencies at Γ, with the three acoustic ones as zero, is 253 cm⁻¹."]}, "run_times": {"this_calculation": ["VASP, AM05 forces in one displaced cell for Γ phonons, 5 runs (6 atoms, 128 k-points): 15 to 38 s each on 16 vCPUs, summing to 2.0 min."]}}